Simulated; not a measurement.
{"series": "CHNC(CH3)NCH*, on the clean faces of conductors", "what_changes": "the face", "about": "These values are gathered from the members' own records, and the series may have further members that aren't given here. A pair of members is compared in the methods that have both. The methods disagree on it if two put it in opposite orders, each by more than any stated margin, and it's otherwise too close to tell if one is within that margin. Signs are counted likewise. A percentage is null where the mean size is within the margin. Agreement between methods doesn't show that they're right.", "quantities": [{"quantity": "the energy of 4 CH4(g) + 2 NH3(g) → CHNC(CH3)NCH* + 8.5 H2(g), in eV", "methods_and_checks": ["Plane-wave PAW DFT. rev-vdW-DF2 made the structures and vibrations, from starts that learned potentials proposed, and r²SCAN+rVV10, optB88-vdW and RPBE are single points on those structures. optB88-vdW is close kin to rev-vdW-DF2, so their agreement shows little, and RPBE has no dispersion, so it binds large fragments too weakly. A star marks what is adsorbed. Each fragment is alone in its cell on a clean face, where a film that grows is crowded and rough. Energies are electronic, with no zero-point energy unless they say so. Against 9 binding energies of H, O and small molecules on Ru, Rh and Ir, derived from measurements, the mean absolute error was 0.33 eV (29% of the mean size) in rev-vdW-DF2, 0.49 (43%) in r²SCAN+rVV10, 0.33 (29%) in optB88-vdW and 0.29 (25%) in RPBE. In rev-vdW-DF2, all of them were too strong. RPBE's error is mostly that of NH₃ and two alkanes, which it binds too weakly or not at all. In rev-vdW-DF2, 7 differences between them of over 0.2 eV (0.61 on average) were 25% off, and 100% had the right sign. So rev-vdW-DF2 missed our pass mark (0.2 eV and 25%, with differences under 50% off and 85% right in sign). Trends between faces are barely tested. No measured case had a halogen, a precursor or a large ligand, or was on Mo or a compound."], "members": [{"member": "CoAl(110)", "rev-vdW-DF2": 4.43, "r²SCAN+rVV10": 4.88, "optB88-vdW": 4.5, "RPBE": 6.64}, {"member": "RuAl(110)", "note": "In DFT 1 of its 5 starts didn't stay whole, and the lowest of those became CHNC(CH3)NC* + H*, so this minimum may be a high and short-lived one, whose energy is no guide to how strongly the face binds it.", "rev-vdW-DF2": 4.07, "r²SCAN+rVV10": 4.57, "optB88-vdW": 4.13, "RPBE": 6.25}], "agreement": {"margin": 0.05, "all methods but RPBE": {"on_each_member's_sign": {"agree": 2, "disagree": 0}, "on_each_pair's_order": {"agree": 1, "disagree": 0}}, "all methods": {"on_each_member's_sign": {"agree": 2, "disagree": 0}, "on_each_pair's_order": {"agree": 1, "disagree": 0}}, "r²SCAN+rVV10 against rev-vdW-DF2": {"on_each_member's_sign": {"agree": 2, "disagree": 0}, "on_each_pair's_order": {"agree": 1, "disagree": 0}, "mean_difference": 0.475, "mean_absolute_difference_as_percent_of_the_mean_size": 11.2, "mean_absolute_difference_in_changes_between_members_as_percent_of_their_mean_size": 13.9}, "optB88-vdW against rev-vdW-DF2": {"on_each_member's_sign": {"agree": 2, "disagree": 0}, "on_each_pair's_order": {"agree": 1, "disagree": 0}, "mean_difference": 0.065, "mean_absolute_difference_as_percent_of_the_mean_size": 1.5, "mean_absolute_difference_in_changes_between_members_as_percent_of_their_mean_size": 2.8}, "RPBE against rev-vdW-DF2": {"on_each_member's_sign": {"agree": 2, "disagree": 0}, "on_each_pair's_order": {"agree": 1, "disagree": 0}, "mean_difference": 2.19, "mean_absolute_difference_as_percent_of_the_mean_size": 51.6, "mean_absolute_difference_in_changes_between_members_as_percent_of_their_mean_size": 8.3}}}]}